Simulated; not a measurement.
{"formula": "Zr4MoAl3", "space_group": "P4/mmm", "property": "electric field gradients and quadrupole couplings", "method": {"name": "r²SCAN", "program": "dft", "known_error": "In our tests on 74 crystals, 83 quadrupole couplings of various elements lay typically 10% from the measured ones, and within 25% four times in five, though small ones can be far off."}, "notes": ["The gradients are for atoms at rest. Vzz is the tensor's principal value of largest size. A coupling is the size of eQVzz/h, for the isotope's tabulated quadrupole moment Q (Stone, IAEA, INDC(NDS)-0833, 2021). A site's number counts its element's sites in the structure's order."], "caution": "Some of these results are doubtful; see the notes after them.", "values": {"sites": {"Zr1": {"Vzz_1e21_V_per_m2": 4.16, "asymmetry": 0.0, "isotope": "91Zr", "quadrupole_coupling_size_MHz": 17.7, "highest_NQR_line_MHz": 5.31}, "Zr2": {"Vzz_1e21_V_per_m2": -1.39, "asymmetry": 0.0, "isotope": "91Zr", "quadrupole_coupling_size_MHz": 5.93, "highest_NQR_line_MHz": 1.78}, "Mo": {"Vzz_1e21_V_per_m2": 1.46, "asymmetry": 0.0, "isotope": "95Mo", "quadrupole_coupling_size_MHz": 0.777, "highest_NQR_line_MHz": 0.233}, "Al1": {"Vzz_1e21_V_per_m2": 0.6, "asymmetry": 0.0, "Vzz_axis": "along c (towards a neighbouring Al)", "isotope": "27Al", "quadrupole_coupling_size_MHz": 2.12, "highest_NQR_line_MHz": 0.636}, "Al2": {"Vzz_1e21_V_per_m2": -0.64, "asymmetry": 0.0, "Vzz_axis": "along c (along its bonds to Al and Mo)", "isotope": "27Al", "quadrupole_coupling_size_MHz": 2.27, "highest_NQR_line_MHz": 0.68}}}, "structure": {"cell": {"a": 3.493, "c": 12.553}, "sites": [["Zr", "2g", 0, 0, 0.1214], ["Zr", "2g", 0, 0, 0.377], ["Mo", "1c", 0.5, 0.5, 0], ["Al", "1d", 0.5, 0.5, 0.5], ["Al", "2h", 0.5, 0.5, 0.2477]], "relaxed_in": "r²SCAN", "starting_structure": "a calculated one from the Alexandria database"}, "ground_state": {"method": "r²SCAN", "program": "dft", "energy_above_hull_meV_per_atom": 111, "magnetic_order": "none"}, "notes_on_the_results": {"notes": ["By Löwdin's projections, Al1's p orbital along the axis of Vzz holds 0.75 electrons, and the two across it 0.79 each on average; Al2's p orbital along the axis of Vzz holds 0.83 electrons, and the two across it 0.79 each on average. These counts move charge from anions to cations, so they compare only between sites with like neighbours, and to about 0.03 electron. In our tests an imbalance of under 0.2 electron followed the gradient poorly.", "At Zr1, Zr2 and Mo, a coarser mesh of k-points may change the gradient by up to a quarter, or by 0.04 × 10²¹ V/m² where it is small."]}, "run_times": {"this_property": ["r²SCAN single point with electric field gradients (8 atoms, 2,592 k-points): 11 s on 16 vCPUs (Intel Xeon).", "r²SCAN single point with electric field gradients (8 atoms, 1,200 k-points): 21 s on 4 vCPUs (Intel Xeon).", "r²SCAN single point (8 atoms, 588 k-points): 16 s on 4 vCPUs (Intel Xeon).", "Together these used 5.4 vCPU-minutes."]}}